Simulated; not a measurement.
{"formula": "SrZnIn2", "space_group": "Cmcm", "property": "plasma frequency and Fermi velocity", "method": {"name": "r²SCAN", "program": "The DFT code and BoltzTraP2 26.3.1", "known_error": "In our tests on 28 metals, its plasma frequencies missed the measured ones by 13% in the median and were mostly too high, most of all in the magnets Fe and FeSn, at 1.7 and 2.6 times the measured."}, "notes": ["BoltzTraP2 interpolated the bands from 430 irreducible k-points. The sums over the Fermi surface are at 300 K, without spin–orbit coupling. The plasma frequency is Drude's, unscreened. All electrons are taken to have one mean free path λ, which isn't calculated. Correlations that make electrons heavier are left out."], "structure": {"cell": {"a": 4.511, "b": 12.027, "c": 7.662}, "sites": [["Sr", "4c", 0, 0.0613, 0.25], ["Zn", "4c", 0, 0.7825, 0.25], ["In", "8f", 0, 0.3523, 0.0533]], "relaxed_in": "r²SCAN", "starting_structure": "a calculated one from the Alexandria database"}, "values": {"plasma_frequency_eV": 4.32, "rms_fermi_velocity_1e5_m_per_s": 7.53, "resistivity_times_mean_free_path_1e-16_ohm_m2": 21.0, "lowest_plasma_frequency_eV": 4.13, "highest_plasma_frequency_eV": 4.45, "resistivity_times_mean_free_path_along_best_axis_1e-16_ohm_m2": 20.1, "resistivity_times_mean_free_path_along_worst_axis_1e-16_ohm_m2": 22.1}, "ground_state": {"method": "r²SCAN", "program": "dft", "energy_above_hull_meV_per_atom": 91, "magnetic_order": "none"}, "notes_on_the_results": {"notes": ["The plasma frequency is 4.45 eV along a, 4.37 along b and 4.13 along c, with a root mean square of 4.32. On their own k-mesh, these sums have 0.33 states per eV and atom at the Fermi level.", "The resistivity times λ is 20.1 × 10⁻¹⁶ Ω m² along b, 20.9 along a and 22.1 along c, with a harmonic mean of 21.0."]}, "run_times": {"this_property": ["r²SCAN single point with band energies (8 atoms, 240 k-points, bands at 70 k-points): 22 s on 4 vCPUs (Intel Xeon).", "r²SCAN single point with band energies, 4 runs (8 atoms, 240 k-points): from 5 s (bands at 172 k-points) to 14 s (bands at 320 k-points) on 16 vCPUs, summing to 45 s.", "BoltzTraP2, band interpolation and Boltzmann transport, 3 runs (8 atoms, 5 bands): from 5 s (70 irreducible k-points) to 8 s (430 irreducible k-points) on 4 vCPUs (AMD EPYC), summing to 19 s.", "Together these used 15 vCPU-minutes."]}}